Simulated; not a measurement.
{"formula": "Tb3ONSe2", "space_group": "C2/m", "property": "point defect", "of": {"defect": "S on N's site"}, "method": {"name": "HSE06 supercell at one k-point, with the atoms held where r²SCAN left them after a search in PBEsol, and corrected for its size", "program": "VASP 6.6.1, with our DFT code for the band gap and the permittivities, and pydefect 0.10.1 for the correction"}, "notes": ["Charges from +1 to −1 were calculated, in a supercell of 56 atoms whose images lie 9.7 Å apart. There, at one mean-value k-point, away from Γ, VASP relaxed ten defect structures with PBEsol, and then, with r²SCAN, the best at each charge that the defect held. A relaxation stops, often at its first step in the second functional, once it is predicted to gain under 4 meV more in the first or 8 meV in the second, and that gain is counted. One that runs out of steps may have up to 50 meV left. The size correction (after Kumagai and Oba) uses a static permittivity of 13.0 to 16.6 by axis.", "Only the nearest neighbours are listed, so longer bonds may be left out.", "The remaining notes are on the crystal's structure and ground state.", "Tb is calculated as trivalent, with its 4f electrons held in the core, so their moment and levels are left out. Its PAW file is pslibrary's, regenerated with an added f projector that was set by agreement with VASP.", "Tb's filled 4f level can really lie above the anions' bands, and narrow the gap greatly.", "The gap in r²SCAN is usually too narrow, unless a real 4f level lies inside it."], "caution": "Some of these results are doubtful; see the notes after them.", "structure": {"cell": {"a": 15.548, "b": 3.914, "c": 9.753, "beta": 98.17}, "sites": [["Tb", "4i", 0.0476, 0, 0.2586], ["Tb", "4i", 0.1943, 0, 0.675], ["Tb", "4i", 0.3926, 0, 0.0555], ["O", "4i", 0.4627, 0, 0.8623], ["N", "4i", 0.0952, 0, 0.811], ["Se", "4i", 0.2141, 0, 0.1497], ["Se", "4i", 0.3702, 0, 0.5289]], "relaxed_in": "r²SCAN", "starting_structure": "a calculated one from the Materials Project"}, "values": {"host_band_gap_eV": 2.94, "stable_charges": [1, 0], "transition_levels": [{"charges": "+1/0", "above_valence_band_eV": 2.88, "below_conduction_band_eV": 0.06, "kind": "shallow donor"}]}, "ground_state": {"method": "r²SCAN", "program": "our DFT code", "energy_above_hull_meV_per_atom": 2, "magnetic_order_without_4f_moments": "none"}, "notes_on_the_results": {"notes": ["VASP then ran HSE06 on two of the defect's structures and on the perfect cell, with the atoms held. Those are the states that were stable in r²SCAN or might become so, and the hybrid hasn't tested any other charge. The valence-band top is the perfect cell's highest level, moved by r²SCAN's step from its k-point to the true top, and the gap of 2.9 eV is HSE06's by our DFT code. The 4f electrons of Tb are held in the core, so any band edge, level or trapping that they would bring is left out.", "As the Fermi level rises through the gap, the defect's charge goes from +1 to 0. (+1/0) is shallow: no deeper state of its electron was found, and a hydrogen-like model with a calculated band mass of 0.97 free-electron masses binds it by roughly 0.059 eV. No negative state was found to be stable in the gap.", "Counting from the valence-band top, the study from r²SCAN's energies, in the same gap, has (+1/0) shallow, about 0.059 eV from the conduction-band bottom by a hydrogen-like model.", "At a charge of +1, it has 4 Tb at 2.57 to 2.68 Å and 2 O at 3.07 Å, where N had 4 Tb at 2.17 to 2.34 Å and 2 O at 2.94 Å, and lies 0.3 Å off the site.", "In HSE06 some of the charge is in a band at a charge of 0, so that state is left out.", "At a charge of −1 the extra electrons spread widely from each of the search's usual starting structures that settled in PBEsol, whose conduction band lies too low. So four distorted starting structures were relaxed again at a k-point where that band lies 0.32 eV higher. None gave a settled structure with those electrons localised in the gap. A DX centre isn't ruled out.", "These further numbers aren't settled. A state at a charge of 0 isn't counted, since some of the charge is in a band. If it is counted, then by HSE06's own states, at +1 and 0, (+1/0) lies 0.17 eV below the conduction-band bottom. The energy of so spread an electron depends on the cell. At its one k-point, the perfect crystal's lowest empty level lies 0.17 eV above the conduction-band bottom, and the electron gains up to 0.11 eV by exchange with itself.", "A shallow level's depth isn't the hybrid's own, since the model takes its mass and permittivity from the study in r²SCAN. HSE06 often makes so wide a gap too narrow, by a few tenths of an eV or, in the widest, by over 2 eV, so levels may lie further from one edge or both than is given, and one just inside the true gap may be missed."], "on_the_method": {"known_error": "Twenty donors' levels were 0.13 eV from measured ones on average, but the eight deeper than 0.1 eV were 0.3 off and the worst 1.2."}}, "run_times": {"this_property": ["Our DFT code, r²SCAN single point (14 atoms, 36 k-points): 11 s on 4 vCPUs (AMD EPYC).", "Our DFT code, HSE06 single point with band energies (14 atoms, 36 k-points, bands at 2 k-points): 2.6 min on 16 vCPUs (AMD EPYC).", "Our DFT code, r²SCAN single point with band energies (14 atoms, 81 k-points, bands at 4 k-points): 24 s on 4 vCPUs (AMD EPYC).", "Our DFT code, r²SCAN DFPT Γ-point phonons, permittivity and Born charges with their ground state (14 atoms, 60 k-points, 768-point k-mesh for the field's response in a reduced basis): 24 min on 16 vCPUs (AMD EPYC).", "pydefect, finite-size charge corrections, 10 runs: 2 to 3 s each on 4 vCPUs, summing to 21 s.", "Its runs, timed or not, include those on the perfect crystal, and the semilocal search for the defect's structures."]}}